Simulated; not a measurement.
{"formula": "Cs3WF7", "space_group": "P4/mbm", "property": "magnetic ground state among collinear orders", "method": {"name": "r²SCAN+U (U = 3 eV on W)", "program": "dft", "known_error": "On oxides and halides with a U in our tests, it told rightly whether a magnet has a net moment or is an antiferromagnet in 158 of 184, missed measured ordered moments by 0.3 μB on average, and gave an order to 10 of 11 that really have none. Its competing phases and elements may have used any of our builds. Put on one zero, their energies agreed within 0.13 meV per atom in nine of ten, but about one magnetic run in fifty ended in another state."}, "notes": ["The moments are spins alone, and a site's is that within a sphere whose radius is about 0.4 of its atom's shortest bond. That holds only a third to three quarters of a 4d or 5d ion's spin.", "A label such as F3 counts that element's sites, in the structure's order.", "The values with spin–orbit coupling rest on a further run, with no atom moved and the spins started along c. All the others leave it out.", "The gap in r²SCAN+U may be too narrow, but a U on Mo or W can also open a gap in a crystal that is really a metal.", "The magnetic orders were compared without spin–orbit coupling, which is strong on W, and can change which is lowest."], "caution": "Some of these results are doubtful; see the notes after them.", "structure": {"cell": {"a": 8.414, "c": 6.552}, "sites": [["Cs", "2a", 0, 0, 0], ["Cs", "4h", 0.1913, 0.6913, 0.5], ["W", "2d", 0, 0.5, 0], ["F", "2b", 0, 0, 0.5], ["F", "4g", 0.1645, 0.6645, 0], ["F", "8k", 0.39, 0.89, 0.2282]], "relaxed_in": "r²SCAN+U (U = 3 eV on W)", "starting_structure": "a calculated one from the Alexandria database"}, "values": {"magnetic_order": "ferromagnetic", "kind_of_order_is_decided_in_this_method": false, "net_moment_μB_per_formula_unit": 2.0, "magnetisation_T": 0.1, "site_moments_μB": {"W": 0.92, "F3": 0.03}, "with_spin_orbit": {"sizes_of_spin_moments_μB": {"W": 0.89}, "net_spin_moment_μB_per_formula_unit": 1.94}, "without_it_on_the_same_k_points": {"sizes_of_spin_moments_μB": {"W": 0.92}, "net_spin_moment_μB_per_formula_unit": 2.0}, "list_of_orders": [{"order": "spins opposed in all of the W–W pairs at 5.95 Å and all at 6.55 Å", "energy_meV_per_magnetic_atom": -0.1}, {"order": "spins opposed in half of the W–W pairs at 5.95 Å and all at 6.55 Å", "energy_meV_per_magnetic_atom": -0.1}, {"order": "spins opposed in none of the W–W pairs at 5.95 Å and all at 6.55 Å", "energy_meV_per_magnetic_atom": -0.1}, {"order": "spins opposed in all of the W–W pairs at 5.95 Å and none at 6.55 Å", "energy_meV_per_magnetic_atom": 0.0}, {"order": "parallel spins", "energy_meV_per_magnetic_atom": 0}]}, "ground_state": {"method": "r²SCAN+U", "program": "dft", "energy_above_hull_meV_per_atom": 4}, "notes_on_the_results": {"notes": ["By their coarse meshes of k-points, the list's energies can be several meV off.", "The lowest orders that were compared lie within 1 meV per magnetic atom of each other, so in this method the crystal would order only below about 10 K, if at all, unless other pairs of spins couple more strongly.", "The magnetic order is undecided, since the lowest states are too close to rank with confidence. One of them has opposed spins and no net moment, and the values are for another.", "This is the lowest state found from seven collinear starts. The list's distances and energies, per W, are from rougher runs with fewer k-points, on the structure relaxed from parallel spins. The differences below zero are too small for those runs to tell, and the lowest had no final run. The list leaves out further states, from 0.0 up.", "The electrons with a U may settle in several states, and this is the lowest that a search found in this cell."]}}